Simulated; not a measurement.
{"formula": "Y3Sc2Sn3", "space_group": "P6_3/mcm", "property": "magnetic moments under pressure", "method": {"name": "r²SCAN, from cells of slightly less and more volume with the shape and atoms relaxed, at 0 K", "program": "dft", "known_error": "In our tests of r²SCAN on three strongly magnetic metals, the net moment's fall with pressure was within 12% of the measured one in two of them, but three times too small in YFe₂, and in 29 crystals whose d ln m/d ln V was 1 or more, another meta-GGA found no magnetic order in half, and typically differed by a factor of two in the rest."}, "notes": ["The values leave out spin–orbit coupling."], "caution": "The crystal's structure or ground state is in some doubt; see the notes after the results.", "structure": {"cell": {"a": 8.784, "c": 6.296}, "sites": [["Y", "6g", 0.2413, 0, 0.25], ["Sc", "4d", "1/3", "2/3", 0], ["Sn", "6g", 0.6007, 0, 0.25]], "relaxed_in": "r²SCAN", "starting_structure": "a guess, made by putting other elements into another crystal's structure, and relaxing or resizing it with learned potentials"}, "values": {"log_moment_slope_with_log_volume": 3.24, "hydrostatic_bulk_modulus_GPa": 69.7}, "ground_state": {"method": "r²SCAN", "program": "dft", "energy_above_hull_meV_per_atom": 0, "magnetic_order": "ferromagnetic", "kind_of_order_is_decided_in_this_method": false}, "notes_on_the_results": {"notes": ["With 2% less and more volume (steps of 0.02 in ln V), and the shape and atoms relaxed, in the same magnetic order, the pressure changes by +1.45 and −1.34 GPa, which is a bulk modulus of 69.7 GPa. Each 1% of volume changes a by 0.29% and c by 0.42%.", "The integral of the spin density's size, which is 0.12 μB per atom, changes by −7.15% when squeezed and by +5.83% when stretched, so d ln m/d ln V is 3.24. The net moment changes by −0.048 and +0.038 μB per formula unit.", "The remaining notes are on the crystal's structure and ground state.", "The magnetic order is undecided, since the lowest states are too close to rank with confidence. DFT often gives a metal weak moments that the real one lacks, so this one's may not be real."]}, "run_times": {"this_property": ["r²SCAN relaxation in a fixed cell, 5 runs (16 atoms, 288 k-points, spin-polarised): from 34 s (1 step) to 85 s (3 steps) on 16 vCPUs (AMD EPYC), summing to 4.9 min."]}}